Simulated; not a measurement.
{"formula": "MnFe2Pd9", "space_group": "P4/mmm", "property": "orbital make-up of the electronic states", "method": {"name": "r²SCAN, with Löwdin's projections of the states", "program": "our DFT code", "known_error": "In our tests on 61 crystals, our DFT code and VASP agreed within 0.05 eV on a centre and 1 point on a share nine times in ten, but another choice of orbitals often changes a share by 10 to 60% of itself, and typically moves a centre by 0.1 eV, or by 0.3 for an early metal's d and 0.7 for a metal's p."}, "notes": ["Our DFT code projects the states on free atoms' orbitals, made orthogonal by Löwdin's method, and our own script averages over energy, so counts and shares are approximate.", "A shell's centre is the mean energy of the middle 80% of its filled states, over all its element's atoms, and its marks are the means around their 10% and 90% points. Its count includes its share of the bonds, so a formally empty shell has one too.", "Energies are from the Fermi level, and states are counted down to −12 eV. A shell may have gaps between its marks, so its centre is a mean and needn't be a level. Weight in a distant band can pull a mark far out, and the centre too.", "Densities of states are of both spins, and are converged to about 5%, except beside narrow peaks and in dips. Those at the Fermi level are averaged over about 0.1 eV, so beside a steep edge they take in its tail.", "The rest of the states lies in shells that aren't named, such as most elements' outer s, or in no orbital, as between the atoms. Most metals' empty p shells aren't projected on, so their neighbours' counts and shares take in part of that weight.", "The remaining notes are on the crystal's structure and ground state.", "r²SCAN puts the magnetic metals Cr, Fe and Co too low in energy beside many of their compounds, so one that has been made can seem unstable, most of all where that element is among its competing phases.", "r²SCAN can give a metal moments that are too large, or that the real one lacks, and can choose the wrong order."], "values": {"filled_shells": {"Mn 3d": {"electrons_per_atom": 5.4, "centre_eV": -2.86, "lower_mark_eV": -4.6, "upper_mark_eV": -1.1}, "Fe 3d": {"electrons_per_atom": 6.3, "centre_eV": -4.02, "lower_mark_eV": -5.5, "upper_mark_eV": -1.2}, "Pd 4d": {"electrons_per_atom": 9.3, "centre_eV": -2.87, "lower_mark_eV": -4.9, "upper_mark_eV": -0.9}}, "states_at_the_fermi_level_per_eV_per_atom": 0.59, "mean_states_per_eV_per_atom_in_ranges_from_the_fermi_level": {"−1.5 to 0 eV": 1.24, "−0.3 to 0 eV": 0.75, "0 to 0.3 eV": 0.42, "0 to 1.5 eV": 0.69}, "shares_at_the_fermi_level_percent": {"Pd 4d": 76, "Fe 3d": 9, "Mn 3d": 1, "the rest": 14}, "states_at_the_fermi_level_per_eV_per_atom_of_its_element": {"Mn 3d": 0.1, "Fe 3d": 0.31, "Pd 4d": 0.6}}, "structure": {"cell": {"a": 3.871, "c": 11.627}, "sites": [["Mn", "1a", 0, 0, 0], ["Fe", "2g", 0, 0, 0.3327], ["Pd", "1c", 0.5, 0.5, 0], ["Pd", "2e", 0, 0.5, 0.5], ["Pd", "2h", 0.5, 0.5, 0.3353], ["Pd", "4i", 0, 0.5, 0.1708]], "relaxed_in": "r²SCAN", "starting_structure": "a calculated one from the Alexandria database"}, "ground_state": {"method": "r²SCAN", "program": "our DFT code", "energy_above_hull_meV_per_atom": 1, "magnetic_order": "ferromagnetic"}, "notes_on_the_results": {"notes": ["Within 1.5 eV of the Fermi level the density of states, per eV and atom and averaged over about 0.1 eV, is highest (2.28) at the lower end of that range. Within 1.5 eV of the Fermi level it is lowest (0.36) at +0.25 eV."]}, "run_times": {"this_property": ["Our DFT code, r²SCAN single point with density of states (12 atoms, 243 k-points, 1,734-point k-mesh for the density of states, spin-polarised): 56 s on 16 vCPUs (AMD EPYC)."]}}